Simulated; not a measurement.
{"formula": "Ca4SiI4", "space_group": "C2/m", "property": "relaxed structure and formation energy", "method": {"name": "r²SCAN+rVV10", "program": "our DFT code"}, "notes": ["A learned potential took the relaxation's first steps, and DFT finished it. No distortion of lower symmetry was looked for, except any that an order of spins or orbitals brings, so the crystal may be unstable against one.", "The values with spin–orbit coupling rest on a further run, with no atom moved. All the others leave it out. In our tests on six compounds, our DFT code and VASP differed by 0.01 eV per atom on average in the coupling's effect on the formation energy.", "The hull is built from a list of measured and predicted phases of these elements, in the same method. Most of those were relaxed by a learned potential and then loosely by DFT, which in a few left the potential's cell as it was.", "A label such as Ca1 counts that element's sites, in the structure's order.", "The formation energy is relative to fcc Ca, diamond Si and solid I₂.", "Our list of phases has no other structure of this formula, so none was compared."], "caution": "Some of these results are doubtful; see the notes after them.", "values": {"formation_energy_eV_per_atom": -1.443, "energy_above_hull_meV_per_atom": 0, "cohesive_energy_eV_per_atom": 3.61, "band_gap_eV": 0.77, "gap_is_direct": false, "least_direct_gap_eV": 0.86, "density_g_per_cm3": 3.7, "volume_Å3_per_atom": 34.71, "magnetic_order": "none", "formation_energy_with_spin_orbit_eV_per_atom": -1.43, "band_gap_with_spin_orbit_eV": 0.77, "least_direct_gap_with_spin_orbit_eV": 0.86, "dimensions_of_bonding": 3, "is_polar": false, "nearest_neighbours_Å": {"Ca–Si": 2.84, "Ca–I": 3.19}, "neighbours": {"Ca1": "1 Si at 2.84 Å and 5 I (2 at 3.19 and 3 at 3.26 Å)", "Ca2": "2 Si at 2.91 Å (100° apart) and 4 I (1 at 3.27, 1 at 3.28 and 2 at 3.38 Å)", "Si": "6 Ca (2 at 2.84 and 4 at 2.91 Å) [octahedron, angles 80 to 100°]", "I1": "5 Ca (2 at 3.26, 1 at 3.28 and 2 at 3.38 Å)", "I2": "4 Ca (2 at 3.19, 1 at 3.26 and 1 at 3.27 Å)"}, "shortest_distances_of_other_pairs_Å": {"Ca–Ca": 3.76}, "lowest_mixture_of_other_formulas": [{"formula": "Ca3SiI2", "space_group": "Fddd", "share_of_atoms": 0.667, "formation_energy_eV_per_atom": -1.205, "structure_is_by_analogy": true}, {"formula": "CaI2", "space_group": "P-3m1", "share_of_atoms": 0.333, "formation_energy_eV_per_atom": -1.849, "structure_is_from": "the Materials Project"}], "energy_above_that_mixture_meV_per_atom": -24}, "structure": {"cell": {"a": 14.935, "b": 4.445, "c": 10.884, "beta": 120.13}, "sites": [["Ca", "4i", 0.1799, 0, 0.2742], ["Ca", "4i", 0.4183, 0, 0.0866], ["Si", "2a", 0, 0, 0], ["I", "4i", 0.1916, 0, 0.7949], ["I", "4i", 0.3919, 0, 0.5833]], "relaxed_in": "r²SCAN+rVV10", "before_relaxation": {"source": "a guess, made by putting other elements into another crystal's structure, and relaxing or resizing it with learned potentials", "space_group": "C2/m", "cell": {"a": 15.149, "b": 4.494, "c": 10.99, "beta": 120.26}, "sites": [["Ca", "4i", 0.1795, 0, 0.2726], ["Ca", "4i", 0.4209, 0, 0.0886], ["Si", "2a", 0, 0, 0], ["I", "4i", 0.1959, 0, 0.8], ["I", "4i", 0.39, 0, 0.5847]]}}, "notes_on_the_results": {"notes": ["Through its 5 I, Ca1 shares edges with 5 Ca, and corners with 7 Ca (Ca–I–Ca 77 to 172°). Through its 4 I, Ca2 shares edges with 3 Ca, and corners with 9 Ca (Ca–I–Ca 77 to 172°). That count leaves out Si.", "The relaxed crystal is itself among the listed phases, one built by analogy with a form of Sr₄SiI₄.", "No moments survive from a start with parallel spins.", "The band gap is indirect, from Γ to the zone-boundary point k = (1, 0, 0). The least direct gap lies at the zone-boundary point k = (1, 0, 0). Here k is in the reciprocal axes of the conventional cell.", "At its size, the gap in r²SCAN+rVV10 is typically 20 to 40% too narrow, by our tests, and can be under half the real one."], "on_the_method": {"known_error": "On compounds with a large volume per atom in our tests, it missed measured formation enthalpies by 0.06 eV per atom and volumes by 1.7% on average. Its competing phases and elements may have used any of our builds. Put on one zero, their energies agreed within 0.13 meV per atom in nine of ten, but about one magnetic run in fifty ended in another state."}}, "run_times": {"relaxation_and_ground_state": ["The learned potential PET-MAD, first guess at the structure, which DFT may not use (9 atoms): 11 s on 4 vCPUs (AMD EPYC).", "Our DFT code, r²SCAN+rVV10 single point, 2 runs (9 atoms): 24 s (48 k-points) and 26 s (30 k-points, spin-polarised) on 4 vCPUs (Intel Xeon).", "Our DFT code, r²SCAN+rVV10 single point (9 atoms, 144 k-points): 9 s on 16 vCPUs (Intel Xeon).", "Our DFT code, r²SCAN+rVV10 relaxation (9 atoms, 81 k-points, 6 steps): 10 s on 16 vCPUs (AMD EPYC).", "Our DFT code, r²SCAN+rVV10 single point with band energies (9 atoms, 81 k-points, bands at 132 k-points): 16 s on 16 vCPUs (Intel Xeon).", "Our DFT code, r²SCAN+rVV10 single point with band energies (9 atoms, 81 k-points, bands at 18 k-points): 24 s on 4 vCPUs (Intel Xeon).", "Our DFT code, r²SCAN+rVV10+SOC single point with band energies (9 atoms, 48 k-points, bands at 11 k-points): 17 s on 16 vCPUs (Intel Xeon).", "Together these used 20 vCPU-minutes."]}}